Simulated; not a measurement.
{"formula": "HfTaN2", "space_group": "Pbcm", "property": "relaxed structure and formation energy", "method": {"name": "r²SCAN", "program": "dft", "known_error": "On compounds other than oxides and halides in our tests, it missed measured formation enthalpies by 0.06 eV per atom and volumes by 1.6% on average. Its competing phases and elements may have used any of our builds. Put on one zero, their energies agreed within 0.13 meV per atom in nine of ten, but about one magnetic run in fifty ended in another state."}, "notes": ["A learned potential took the relaxation's first steps, and DFT finished it. No distortion of lower symmetry was looked for, except any that an order of spins or orbitals brings, so the crystal may be unstable against one.", "The values with spin–orbit coupling rest on a further run, with no atom moved. All the others leave it out.", "The hull is built from a list of measured and predicted phases of these elements, in the same method. Most of those were relaxed by a learned potential and then loosely by DFT, which in a few left the potential's cell as it was.", "In our tests the cohesive energies of 22 transition metals missed by 0.4 eV per atom on average, and a compound carries its elements' errors in proportion.", "The states at the Fermi level are averaged over about 0.1 eV.", "A label such as N1 counts that element's sites, in the structure's order.", "The formation energy is relative to hcp Hf, bcc Ta and N₂ molecules."], "values": {"formation_energy_eV_per_atom": -1.536, "energy_above_hull_meV_per_atom": 102, "cohesive_energy_eV_per_atom": 7.51, "band_gap_eV": 0.0, "states_at_fermi_level_per_eV_per_atom": 0.28, "unenhanced_sommerfeld_coefficient_mJ_per_K2_per_mol_of_atoms": 0.66, "density_g_per_cm3": 14.53, "volume_Å3_per_atom": 11.07, "magnetic_order": "none", "formation_energy_with_spin_orbit_eV_per_atom": -1.53, "band_gap_with_spin_orbit_eV": 0.0, "states_at_fermi_level_with_spin_orbit_per_eV_per_atom": 0.28, "dimensions_of_bonding": 3, "is_polar": false, "nearest_neighbours_Å": {"Ta–N": 2.19, "Hf–N": 2.23}, "neighbours": {"Hf": "6 N (2 at 2.23, 2 at 2.25 and 2 at 2.28 Å), 6 Ta at 3.01 to 3.27 Å and 6 Hf (2 at 3.06 and 4 at 3.28 Å) [HfN₆ trigonal prism]", "Ta": "6 N (2 at 2.19, 2 at 2.21 and 2 at 2.24 Å), 6 Hf at 3.01 to 3.27 Å and 6 Ta (2 at 3.02 and 4 at 3.26 Å) [TaN₆ trigonal prism]", "N1": "4 Ta (2 at 2.19 and 2 at 2.24 Å) and 2 Hf at 2.25 Å", "N2": "2 Ta at 2.21 Å and 4 Hf (2 at 2.23 and 2 at 2.28 Å)"}, "lowest_mixture_of_other_formulas": [{"formula": "HfN", "space_group": "P6_3/mmc", "share_of_atoms": 0.5, "formation_energy_eV_per_atom": -1.918, "structure_is_from": "OQMD"}, {"formula": "TaN", "space_group": "P-62m", "share_of_atoms": 0.5, "formation_energy_eV_per_atom": -1.359, "structure_is_from": "the Materials Project"}], "energy_above_that_mixture_meV_per_atom": 102}, "structure": {"cell": {"a": 6.096, "b": 5.265, "c": 5.518}, "sites": [["Hf", "4d", 0.1277, 0.0819, 0.25], ["Ta", "4d", 0.3785, 0.5852, 0.25], ["N", "4c", 0.3812, 0.25, 0], ["N", "4c", 0.8675, 0.25, 0]], "relaxed_in": "r²SCAN", "before_relaxation": {"source": "a calculated one from the Alexandria database", "space_group": "Pbcm", "cell": {"a": 6.117, "b": 5.292, "c": 5.537}, "sites": [["Hf", "4d", 0.1273, 0.0819, 0.25], ["Ta", "4d", 0.3782, 0.5844, 0.25], ["N", "4c", 0.3808, 0.25, 0], ["N", "4c", 0.8685, 0.25, 0]]}}, "notes_on_the_results": {"notes": ["Through its 6 N, Hf shares edges with 6 Hf and 6 Ta, and corners with 2 Hf (Hf–N–Hf 178°) and 4 Ta. Through its 6 N, Ta shares edges with 6 Hf and 6 Ta, and corners with 4 Hf and 2 Ta (Ta–N–Ta 179°).", "The HfN in the mixture lies 39 meV per atom below a measured form, which is in space group Fm-3m (COD 1539063).", "Another structure of this formula, one from the Materials Project in space group R-3m, lies 95 meV per atom above the crystal.", "No lower state came from starting with parallel or opposed spins.", "Its electrons could fill whole bands, but these overlap the next by at least 1.57 eV."]}, "run_times": {"relaxation_and_ground_state": ["The learned potential PET-MAD, first guess at the structure, which DFT may not use (16 atoms): 14 s on 4 vCPUs (AMD EPYC).", "r²SCAN single point, 9 runs: from 14 s (16 atoms, 200 k-points, light settings) to 46 s (32 atoms, 100 k-points, spin-polarised, light settings) on 4 vCPUs, summing to 4.8 min.", "r²SCAN single point, 2 runs (16 atoms): 8 s (200 k-points, spin-polarised, light settings) and 10 s (504 k-points) on 16 vCPUs (AMD EPYC).", "r²SCAN relaxation, 2 runs (16 atoms): 32 s (216 k-points, 6 steps) and 36 s (504 k-points, 3 steps) on 4 vCPUs.", "r²SCAN single point with band energies (16 atoms, 250 k-points, bands at 225 k-points): 37 s on 4 vCPUs (Intel Xeon 6975P-C).", "r²SCAN single point with density of states (16 atoms, 108 k-points, 864-point k-mesh for the density of states): 24 s on 4 vCPUs (Intel Xeon 6975P-C).", "r²SCAN+SOC single point with density of states (16 atoms, 108 k-points, 864-point k-mesh for the density of states): 33 s on 16 vCPUs (AMD EPYC).", "Together these used 42 vCPU-minutes."]}}